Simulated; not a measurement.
{"formula": "Cu3CdFe4O12", "space_group": "Im-3", "property": "magnetic ground state among collinear orders", "method": {"name": "r²SCAN+U (U = 3 eV on Cu and 2.5 eV on Fe)", "program": "dft", "known_error": "On oxides and halides with a U in our tests, it told rightly whether a magnet has a net moment or is an antiferromagnet in 158 of 184, missed measured ordered moments by 0.3 μB on average, and gave an order to 10 of 11 that really have none. Its competing phases and elements may have used one too. Put on one zero, their energies agreed within 0.13 meV per atom in nine of ten, but about one magnetic run in fifty ended in another state."}, "notes": ["The moments are spins alone, and a site's is that within a sphere whose radius is about 0.4 of its atom's shortest bond.", "The polarisation is averaged over about 0.1 eV."], "caution": "Some of these results are doubtful; see the notes after them.", "structure": {"cell": {"a": 7.344}, "sites": [["Cu", "6b", 0, 0.5, 0.5], ["Cd", "2a", 0, 0, 0], ["Fe", "8c", 0.25, 0.25, 0.25], ["O", "24g", 0, 0.1698, 0.3131]], "relaxed_in": "r²SCAN+U (U = 3 eV on Cu and 2.5 eV on Fe)", "starting_structure": "a calculated one from the Open Quantum Materials Database"}, "values": {"magnetic_order": "ferrimagnetic", "kind_of_order_is_decided_in_this_method": true, "net_moment_μB_per_formula_unit": 9.0, "magnetisation_T": 0.53, "site_moments_μB": {"Cu": 0.08, "Fe": [3.8, -3.91], "O": [0.09, 0.0]}, "spin_polarisation_at_fermi_level_percent": 100, "whole_band_gap_of_the_insulating_spin_eV": 0.53, "list_of_orders": [{"order": "the ground state's order (spins opposed in half of the Fe–Fe pairs at 3.68 Å and half at 5.20 Å)", "energy_meV_per_magnetic_atom": -36}, {"order": "spins opposed in 2/3 of the Fe–Fe pairs at 3.68 Å and 2/3 at 5.20 Å", "energy_meV_per_magnetic_atom": -29}, {"order": "spins opposed in 1/3 of the Fe–Fe pairs at 3.68 Å and 2/3 at 5.20 Å", "energy_meV_per_magnetic_atom": -25}, {"order": "spins opposed in all of the Fe–Fe pairs at 3.68 Å and none at 5.20 Å", "energy_meV_per_magnetic_atom": -16.1}, {"order": "parallel spins", "energy_meV_per_magnetic_atom": 0}]}, "ground_state": {"method": "r²SCAN+U", "program": "dft", "energy_above_hull_meV_per_atom": 74}, "notes_on_the_results": {"notes": ["By their coarse meshes of k-points, the list's energies can be several meV off.", "Spins are opposed in half of the Fe–Fe pairs at 3.67 Å and in half at 5.19 Å.", "This is the lowest state found from 15 collinear starts. The list's distances and energies, per Fe, are from rougher runs with fewer k-points, on the structure relaxed from parallel spins. With the two compared states relaxed and with the full k-points, this state lies 40 meV per Fe below parallel spins. The list leaves out further states, from −10.8 up.", "In its magnetic order, a distortion strains the crystal by up to 0.4% and shifts atoms by up to 0.02 Å, which is averaged out in the structure that is given. Before that averaging, 3/4 of Fe has 6 O (2 at 1.97, 2 at 1.98 and 2 at 1.99 Å) and 1/4 has 6 O at 2.00 Å.", "The electrons with a U may settle in several states, and this is the lowest that a search found in this cell.", "It is a half-metal, with its gap in the minority spin.", "The crystal comes out as a metal with its U, which suits insulators: a U favours moments, and an order of charges or orbitals that would open a gap can be missed."]}}